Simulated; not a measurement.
{"formula": "Sr5Fe4WO15", "space_group": "C2/m", "property": "relaxed structure and formation energy", "method": {"name": "r²SCAN+U (U = 2.5 eV on Fe and 3 eV on W)", "program": "dft", "known_error": "On oxides and halides with a U in our tests, it missed measured formation enthalpies by 0.03 eV per atom and volumes by 1% on average. Its competing phases and elements may have used one too. Put on one zero, their energies agreed within 0.13 meV per atom in nine of ten, but about one magnetic run in fifty ended in another state."}, "notes": ["A learned potential took the relaxation's first steps, and DFT finished it. No distortion of lower symmetry was looked for, except any that an order of spins or orbitals brings, so the crystal may be unstable against one.", "The values with spin–orbit coupling rest on a further run, with no atom moved and the spins started along c. All the others leave it out.", "The hull is built from a list of measured and predicted phases of these elements, in the same method. Most of those were relaxed by a learned potential and then loosely by DFT, which in a few left the potential's cell as it was.", "The energies of the metals with a U, and of O₂, F₂ and Cl₂, each have a shift that is fitted to measured formation enthalpies.", "A label such as Sr1 counts that element's sites, in the structure's order.", "The formation energy is relative to fcc Sr (ferromagnetic in r²SCAN, unlike the real metal; the moments lower that metal by about 8 meV per Sr atom), Fe's fitted energy, W's fitted energy and O₂'s fitted energy.", "Our list of phases has no other structure of this formula, so none was compared.", "The formation energy isn't corrected for spin–orbit coupling.", "In our tests on oxides, the gap in r²SCAN with a U missed measured ones by 0.5 eV on average, and was about as often too wide as too narrow.", "r²SCAN+U can choose the wrong magnetic order, or give one to a crystal that really has none."], "caution": "Some of these results are doubtful; see the notes after them.", "structure": {"cell": {"a": 16.584, "b": 5.522, "c": 6.779, "beta": 105.76}, "sites": [["Sr", "2a", 0, 0, 0], ["Sr", "4i", 0.2043, 0, 0.8066], ["Sr", "4i", 0.394, 0, 0.6033], ["Fe", "4i", 0.2032, 0, 0.2979], ["Fe", "4i", 0.3985, 0, 0.0904], ["W", "2c", 0, 0, 0.5], ["O", "2b", 0, 0.5, 0], ["O", "4f", 0.25, 0.25, 0.5], ["O", "4i", 0.0987, 0, 0.4082], ["O", "4i", 0.3039, 0, 0.1987], ["O", "8j", 0.0469, 0.2447, 0.6962], ["O", "8j", 0.1496, 0.2463, 0.1025]], "relaxed_in": "r²SCAN+U (U = 2.5 eV on Fe and 3 eV on W)", "before_relaxation": {"source": "a guess, made by putting other elements into another crystal's structure, and relaxing or resizing it with learned potentials", "space_group": "C2/m", "cell": {"a": 16.576, "b": 5.488, "c": 6.75, "beta": 106.02}, "sites": [["Sr", "2a", 0, 0, 0], ["Sr", "4i", 0.2043, 0, 0.8078], ["Sr", "4i", 0.3944, 0, 0.6013], ["Fe", "4i", 0.2028, 0, 0.2997], ["Fe", "4i", 0.3991, 0, 0.0904], ["W", "2c", 0, 0, 0.5], ["O", "2b", 0, 0.5, 0], ["O", "4f", 0.25, 0.25, 0.5], ["O", "4i", 0.1001, 0, 0.4127], ["O", "4i", 0.3043, 0, 0.1969], ["O", "8j", 0.0465, 0.2464, 0.6993], ["O", "8j", 0.1503, 0.2446, 0.1066]]}}, "values": {"formation_energy_eV_per_atom": -2.455, "energy_above_hull_meV_per_atom": 5, "band_gap_eV": 0.18, "density_g_per_cm3": 6.03, "volume_Å3_per_atom": 11.95, "magnetic_order": "ferrimagnetic", "kind_of_order_is_decided_in_this_method": false, "net_moment_μB_per_formula_unit": 8.0, "band_gap_with_spin_orbit_eV": 0.15, "dimensions_of_bonding": 3, "is_polar": false, "nearest_neighbours_Å": {"W–O": 1.9, "Fe–O": 1.91, "Sr–O": 2.68}, "neighbours": {"Sr1, Sr2 and Sr3": "12 O at 2.68 to 2.85 Å [SrO₁₂ cuboctahedron]", "Fe1 and Fe2": "6 O at 1.91 to 2.06 Å [FeO₆ octahedron]", "W": "6 O (2 at 1.90 and 4 at 1.91 Å) [WO₆ octahedron]", "O1, O2, O4 and O6": "2 Fe at 1.91 to 1.96 Å (177 to 180° apart) and 4 Sr at 2.68 to 2.79 Å", "O3 and O5": "1 W at 1.90 to 1.91 Å, 1 Fe at 2.05 to 2.06 Å (W–O–Fe 178°) and 4 Sr at 2.75 to 2.85 Å"}, "shortest_distances_of_other_pairs_Å": {"Sr–Fe": 3.27, "Sr–W": 3.39, "Sr–Sr": 3.76, "Fe–Fe": 3.87, "Fe–W": 3.95}, "lowest_mixture_of_other_formulas": [{"formula": "Sr3Fe2WO9", "space_group": "C2/m", "share_of_atoms": 0.6, "formation_energy_eV_per_atom": -2.608, "structure_is_by_analogy": true}, {"formula": "SrFeO3", "space_group": "Pm-3m", "share_of_atoms": 0.4, "formation_energy_eV_per_atom": -2.236, "structure_is_from": "the Materials Project"}], "energy_above_that_mixture_meV_per_atom": 5}, "notes_on_the_results": {"notes": ["Through their 12 O, Sr1 and Sr3 each share faces with 6 Sr, 6 Fe and 2 W, and corners with 12 Sr. Through its 12 O, Sr2 shares faces with 6 Sr, 7 Fe and 1 W, and corners with 12 Sr. Through its 6 O, Fe1 shares faces with 8 Sr, and corners with 5 Fe (Fe–O–Fe 177 to 180°) and 1 W. Through its 6 O, Fe2 shares faces with 8 Sr, and corners with 4 Fe (Fe–O–Fe 177 to 180°) and 2 W. Through its 6 O, W shares faces with 8 Sr, and corners with 6 Fe.", "The relaxed crystal is itself among the listed phases, one built by analogy with a form of Sr₅Fe₄MoO₁₅.", "The magnetic order is undecided, since the lowest states are too close to rank with confidence.", "In its magnetic order, a distortion shifts atoms by up to 0.08 Å, which is averaged out in the structure that is given. Before that averaging, half of Fe1 has 6 O at 1.87 to 2.07 Å and half has 6 O (3 at 1.95, 2 at 2.04 and 1 at 2.06 Å); half of Fe2 has 6 O at 1.90 to 2.06 Å and half has 6 O at 1.91 to 2.03 Å.", "Occupations of the d shells' natural orbitals, out of 1 for each spin, with U = 2.5 eV on Fe and 3 eV on W: half of Fe1, majority 1.00 × 2, 0.99, 0.92, 0.79 and minority 0.37, 0.27, 0.17, 0.16 × 2; half of Fe1, majority 1.00 × 3, 0.98 × 2 and minority 0.28, 0.25, 0.11 × 3; Fe2, majority 1.00 × 3, 0.97, 0.89 and minority 0.29, 0.26, 0.14 × 2, 0.13; W, majority 0.40 × 2, 0.36, 0.35 × 2 and minority 0.39 × 2, 0.36 × 2, 0.35.", "The electrons with a U may settle in several states, and this is the lowest that a search found in this cell.", "Whether the band gap is direct is left open, since the calculated cell is nearly 5 copies of a smaller one, whose bands it folds together.", "Spin–orbit coupling changes the gap by at most a third, and on average narrows the direct gaps by under a third of the least one, so the bands are taken not to be inverted by it."]}, "run_times": {"relaxation_and_ground_state": ["The learned potential PET-OMat, first guess at the structure, which DFT may not use (25 atoms): 12 s on 4 vCPUs (AMD EPYC).", "r²SCAN+U single point, 45 runs: from 9 s (25 atoms, 36 k-points, spin-polarised) to 92 s (100 atoms, 24 k-points, spin-polarised, light settings) on 16 vCPUs (AMD EPYC), summing to 27 min.", "r²SCAN+U single point, 2 runs (25 atoms, 20 k-points, spin-polarised, light settings): 26 to 27 s each on 4 vCPUs (AMD EPYC).", "r²SCAN+U search for the lowest filling of the orbitals, 3 runs (25 atoms, 9 k-points, spin-polarised, light settings): 24 to 70 s each on 4 vCPUs (AMD EPYC), summing to 2.2 min.", "r²SCAN+U relaxation, 8 runs (spin-polarised): from 51 s (25 atoms, 147 k-points, 5 steps) to 3.7 min (50 atoms, 80 k-points, 9 steps) on 16 vCPUs (AMD EPYC), summing to 15 min.", "r²SCAN+U single point with band energies, 5 runs (25 atoms, spin-polarised): from 36 s (48 k-points, bands at 18 k-points) to 2.2 min (147 k-points, bands at 140 k-points) on 16 vCPUs (AMD EPYC), summing to 6.2 min.", "r²SCAN+U+SOC single point with band energies, 2 runs (25 atoms, 48 k-points): 5.4 min (bands at 18 k-points) and 62 min (with a search for the band edges over many further k-points) on 16 vCPUs (AMD EPYC).", "Together these used 31 vCPU-hours."]}}